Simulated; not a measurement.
{"formula": "KLiPaTe3", "space_group": "Cmcm", "property": "electric field gradients and quadrupole couplings", "method": {"name": "r²SCAN+rVV10", "program": "dft", "known_error": "In our tests on 74 crystals, none a known magnet or with a U, 83 quadrupole couplings lay typically 10% from the measured ones, but small ones can be far off, and in four salts with nearly degenerate d orbitals Fe's Mössbauer splittings were mostly 1.6 to 3 times too large."}, "notes": ["The gradients are for atoms at rest. Vzz is the tensor's principal value of largest size. A coupling is the size of eQVzz/h, for the isotope's tabulated quadrupole moment Q (Stone, IAEA, INDC(NDS)-0833, 2021). A site's number counts its element's sites in the structure's order.", "Spin–orbit coupling is left out, which can move the gradients at and beside Pa and Te. In our tests it moved some heavy elements' by next to nothing, and Bi's in Bi₂Se₃ by over half.", "The gradients are those of the magnetic state, whose order, uneven filling of the orbitals or slight distortion can give a site a gradient or an asymmetry that the structure's symmetry forbids. Where it makes a site's atoms differ, the largest is given. An NQR line leaves out the hyperfine field of that order, which would split it.", "The remaining notes are on the crystal's structure and ground state.", "Few compounds of Pa have been made, so a missing competing phase is likelier than usual.", "A partly filled 5f shell has several states in r²SCAN, and a calculation can end in one that is up to 0.1 eV per atom above the lowest, with another gap and another ranking of the magnetic orders.", "With moments on an open 5f shell, the gap in r²SCAN+rVV10 was typically one to two thirds of HSE06's in our tests, both without spin–orbit coupling, which may narrow them.", "With spin–orbit coupling a gap in r²SCAN+rVV10 is usually too narrow, so it needn't be nearer the real one than the gap without.", "r²SCAN+rVV10 can choose the wrong magnetic order, or give one to a crystal that really has none."], "caution": "Some of these results are doubtful; see the notes after them.", "values": {"sites": {"K": {"Vzz_1e21_V_per_m2": 0.22, "asymmetry": 0.33, "isotope": "39K", "quadrupole_coupling_size_MHz": 0.325, "highest_NQR_line_MHz": 0.165}, "Li": {"Vzz_1e21_V_per_m2": -0.033, "asymmetry": 0.56, "Vzz_axis": "along c", "isotope": "7Li", "quadrupole_coupling_size_MHz": 0.032, "highest_NQR_line_MHz": 0.017}, "Pa": {"Vzz_1e21_V_per_m2": null}, "Te1": {"Vzz_1e21_V_per_m2": 1.46, "asymmetry": 0.69}, "Te2": {"Vzz_1e21_V_per_m2": 2.97, "asymmetry": 0.54}}}, "structure": {"cell": {"a": 4.519, "b": 15.051, "c": 11.725}, "sites": [["K", "4c", 0, 0.2527, 0.25], ["Li", "4c", 0, 0.5343, 0.25], ["Pa", "4a", 0, 0, 0], ["Te", "4c", 0, 0.932, 0.25], ["Te", "8f", 0, 0.366, 0.5551]], "relaxed_in": "r²SCAN+rVV10", "starting_structure": "a calculated one from the Open Quantum Materials Database"}, "ground_state": {"method": "r²SCAN+rVV10", "program": "dft", "energy_above_hull_meV_per_atom": 0, "magnetic_order": "antiferromagnetic"}, "notes_on_the_results": {"notes": ["In 10²¹ V/m², Vzz comes out as +7.39 (asymmetry 0.97) at Pa. That isn't given as a value, since the f shell may be partly filled, and this calculation can't be relied on for which of its orbitals are filled.", "Where the asymmetry is near 1, Vzz's sign and axis say little.", "The remaining notes are on the crystal's structure and ground state.", "The ground state's moments on protactinium are the spins alone, without the orbital moments that spin–orbit coupling brings. The real moments on protactinium, and their order, may be quite different, or they may vanish.", "The ground state's band edges weren't searched for again with spin–orbit coupling, so its gap with that may be too wide."]}, "run_times": {"this_property": ["r²SCAN+rVV10 single point with electric field gradients (24 atoms, 48 k-points, spin-polarised): 2.5 min on 16 vCPUs (Intel Xeon)."]}}